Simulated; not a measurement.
{"formula": "Ba4AsS2Br", "space_group": "P2/m", "property": "relaxed structure and formation energy", "method": {"name": "r²SCAN+rVV10", "program": "dft"}, "notes": ["A learned potential took the relaxation's first steps, and DFT finished it. No distortion of lower symmetry was looked for, except any that an order of spins or orbitals brings, so the crystal may be unstable against one.", "The hull is built from a list of measured and predicted phases of these elements, in the same method. Most of those were relaxed by a learned potential and then loosely by DFT, which in a few left the potential's cell as it was.", "A label such as Ba1 counts that element's sites, in the structure's order.", "Our list of phases has no other structure of this formula, so none was compared."], "caution": "Some of these results are doubtful; see the notes after them.", "values": {"formation_energy_eV_per_atom": -2.136, "energy_above_hull_meV_per_atom": 34, "cohesive_energy_eV_per_atom": 4.59, "band_gap_eV": 0.54, "gap_is_direct": true, "least_direct_gap_eV": 0.54, "density_g_per_cm3": 4.57, "volume_Å3_per_atom": 34.91, "magnetic_order": "none", "dimensions_of_bonding": 3, "is_polar": false, "nearest_neighbours_Å": {"Ba–S": 3.16, "Ba–As": 3.24, "Ba–Br": 3.34}, "neighbours": {"Ba1": "3 S (2 at 3.16 and 1 at 3.26 Å), 1 As at 3.24 Å and 2 Br at 3.40 Å [BaS₃AsBr₂ octahedron, angles 86 to 94°]", "Ba2": "3 S (1 at 3.16 and 2 at 3.28 Å), 2 As at 3.28 Å and 1 Br at 3.34 Å [BaS₃As₂Br octahedron]", "As": "6 Ba (2 at 3.24 and 4 at 3.28 Å)", "S1": "6 Ba at 3.16 Å", "S2": "6 Ba (2 at 3.26 and 4 at 3.28 Å)", "Br": "6 Ba (2 at 3.34 and 4 at 3.40 Å)"}, "lowest_mixture_of_other_formulas": [{"formula": "BaS", "space_group": "Fm-3m", "share_of_atoms": 0.5, "formation_energy_eV_per_atom": -2.448, "structure_is_from": "the Materials Project"}, {"formula": "Ba2AsBr", "space_group": "R-3m", "share_of_atoms": 0.5, "formation_energy_eV_per_atom": -1.892, "structure_is_from": "OQMD"}], "energy_above_that_mixture_meV_per_atom": 34}, "structure": {"cell": {"a": 7.989, "b": 4.633, "c": 7.975, "beta": 108.92}, "sites": [["Ba", "2m", 0.2676, 0, 0.7694], ["Ba", "2n", 0.2561, 0.5, 0.2425], ["As", "1a", 0, 0, 0], ["S", "1e", 0.5, 0.5, 0], ["S", "1g", 0.5, 0, 0.5], ["Br", "1f", 0, 0.5, 0.5]], "relaxed_in": "r²SCAN+rVV10", "before_relaxation": {"source": "a calculated one from the Alexandria database", "space_group": "P2/m", "cell": {"a": 8.079, "b": 4.683, "c": 8.085, "beta": 108.78}, "sites": [["Ba", "2m", 0.2686, 0, 0.7712], ["Ba", "2n", 0.2561, 0.5, 0.2421], ["As", "1a", 0, 0, 0], ["S", "1e", 0.5, 0.5, 0], ["S", "1g", 0.5, 0, 0.5], ["Br", "1f", 0, 0.5, 0.5]]}}, "notes_on_the_results": {"notes": ["With a gap as narrow as this crystal's, r²SCAN+rVV10 can put the wrong valley lowest, as it does in Ge.", "Through its 1 As, 3 S and 2 Br, Ba1 shares edges with 12 Ba, and corners with 6 Ba (Ba–S/As/Br–Ba 180°). Through its 2 As, 3 S and 1 Br, Ba2 shares edges with 12 Ba, and corners with 6 Ba (Ba–S/As/Br–Ba 180°).", "The formation energy is relative to bcc Ba, grey As, orthorhombic S₈ and solid Br₂.", "No moments survive from a start with parallel spins.", "The band gap is direct, at Γ.", "At its size, the gap in r²SCAN+rVV10 is typically 20 to 40% too narrow, by our tests, and can be under half the real one."], "on_the_method": {"known_error": "On compounds with a large volume per atom in our tests, it missed measured formation enthalpies by 0.06 eV per atom and volumes by 1.7% on average. Its competing phases and elements may have used any of our builds. Put on one zero, their energies agreed within 0.13 meV per atom in nine of ten, but about one magnetic run in fifty ended in another state."}}, "run_times": {"relaxation_and_ground_state": ["The learned potential PET-MAD, first guess at the structure, which DFT may not use (8 atoms): 10 s on 4 vCPUs (AMD EPYC).", "r²SCAN+rVV10 single point, 2 runs (8 atoms): 11 s (32 k-points, spin-polarised) and 22 s (128 k-points) on 4 vCPUs (Intel Xeon).", "r²SCAN+rVV10 relaxation (8 atoms, 80 k-points, 6 steps): 7 s on 16 vCPUs (Intel Xeon).", "r²SCAN+rVV10 single point with band energies (8 atoms, 80 k-points, bands at 137 k-points): 9 s on 16 vCPUs (Intel Xeon).", "r²SCAN+rVV10 single point with band energies (8 atoms, 80 k-points, bands at 5 k-points): 16 s on 4 vCPUs (Intel Xeon).", "Together these used 8.2 vCPU-minutes."]}}